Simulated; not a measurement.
{"formula": "CaZnOS", "space_group": "P6_3mc", "property": "the band gap in the modified Becke–Johnson potential, a semilocal stand-in for a hybrid", "method": {"name": "the mBJ potential, starting from the crystal as relaxed in r²SCAN", "program": "VASP 6.6.1", "run_in": "mBJ", "in_general": "Tran and Blaha's potential (2009) is made for gaps. It is self-consistent on the ground state's structure and magnetic order, without spin–orbit coupling. In our tests against measured gaps, it erred by 0.2 eV without bias for 29 common s–p semiconductors, where r²SCAN was 0.55 too low. mBJ averaged 0.7 too low for wide-gap insulators, 0.4 for empty d shells and 1.3 for copper(I). Open d shells can be far off. VASP gives the potential and its levels, and our own scripts find the band edges.", "caveats": ["The authors of mBJ fitted its two parameters to the measured band gaps of 23 solids, and this crystal may have been among them."]}, "values": {"band_gap_in_mBJ_in_eV": 4.52, "excess_of_the_least_direct_gap_over_the_band_gap_in_mBJ_in_eV": 0}, "structure": {"cell": {"a": 3.75, "c": 11.333}, "sites": [["Ca", "2b", "1/3", "2/3", 0], ["Zn", "2a", 0, 0, 0.229], ["O", "2a", 0, 0, 0.0616], ["S", "2b", "1/3", "2/3", 0.3107]], "relaxed_in": "r²SCAN", "starting_structure": "a calculated one from the Materials Project"}, "notes_on_the_results": {"notes": ["Band gap in mBJ, by VASP, on the structure that r²SCAN gave: 4.52 eV, direct, at Γ.", "The potential's strength c, which follows from the cell's mean of |∇ρ|/ρ, is 1.33. Becke and Johnson's own potential has c = 1.", "Band gap in r²SCAN itself, by our DFT code in the ground state: 3.39 eV, direct, at Γ."]}, "run_times": {"this_calculation": ["VASP, mBJ ground state and band-edge search (8 atoms, 72 k-points): 2.0 min on 16 vCPUs (AMD EPYC)."]}}